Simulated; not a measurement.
{"formula": "Sr6MgTe8O22", "space_group": "P1", "property": "orbital make-up of the electronic states", "method": {"name": "r²SCAN, with Löwdin's projections of the states", "program": "our DFT code", "known_error": "In our tests on 61 crystals, our DFT code and VASP agreed within 0.05 eV on a centre and 1 point on a share nine times in ten, but another choice of orbitals often changes a share by 10 to 60% of itself, and typically moves a centre by 0.1 eV, or by 0.3 for an early metal's d and 0.7 for a metal's p."}, "notes": ["Our DFT code projects the states on free atoms' orbitals, made orthogonal by Löwdin's method, and our own script averages over energy, so counts and shares are approximate.", "A shell's centre is the mean energy of the middle 80% of its filled states, over all its element's atoms, and its marks are the means around their 10% and 90% points. Its count includes its share of the bonds, so a formally empty shell has one too.", "What a shell has below the lowest energy that is counted, as in the 2s bands of N, O and F, is left out, so its count can be short.", "Energies are from the valence-band top, and states are counted down to −12 eV, or −17 for Te 5s. A shell may have gaps between its marks, so its centre is a mean and needn't be a level. Weight in a distant band can pull a mark far out, and the centre too.", "The shares of the highest filled and the lowest empty state are means over any states that are degenerate with them. Those within 0.3 eV can differ, since a flatter band nearby can outweigh that state.", "The rest of the states lies in shells that aren't named, such as most elements' outer s, or in no orbital, as between the atoms. Most metals' empty p shells aren't projected on, so their neighbours' counts and shares take in part of that weight.", "The empty d shell of Sr is projected on for the shares, and not for the counts.", "The d shell of Sr is wide enough to take in part of the neighbours' states, so its weight in the filled states can be too high.", "These states are calculated without spin–orbit coupling, which would split Te 5p.", "The remaining notes are on the crystal's structure and ground state.", "The gap in r²SCAN is typically 20 to 30% too narrow, by our tests."], "caution": "The crystal's structure or ground state is in some doubt; see the notes after the results.", "structure": {"cell": {"a": 7.789, "b": 9.705, "c": 9.902, "alpha": 102.61, "beta": 99.43, "gamma": 112.24}, "sites": [["Sr", "1a", 0, 0, 0], ["Sr", "1a", 0.0133, 0.5319, 0.4217], ["Sr", "1a", 0.3843, 0.2802, 0.3924], ["Sr", "1a", 0.4253, 0.7353, 0.9306], ["Sr", "1a", 0.5611, 0.1913, 0.0637], ["Sr", "1a", 0.8812, 0.5477, 0.9005], ["Mg", "1a", 0.4214, 0.2685, 0.7472], ["Te", "1a", 0.0769, 0.3099, 0.6656], ["Te", "1a", 0.1437, 0.9415, 0.6284], ["Te", "1a", 0.2201, 0.4259, 0.1094], ["Te", "1a", 0.277, 0.855, 0.2614], ["Te", "1a", 0.6435, 0.6463, 0.6353], ["Te", "1a", 0.6915, 0.0774, 0.7512], ["Te", "1a", 0.7387, 0.667, 0.1997], ["Te", "1a", 0.7977, 0.1085, 0.3129], ["O", "1a", 0.0285, 0.7684, 0.3119], ["O", "1a", 0.1144, 0.5155, 0.7677], ["O", "1a", 0.1321, 0.3453, 0.4877], ["O", "1a", 0.1885, 0.718, 0.0743], ["O", "1a", 0.2387, 0.0176, 0.2143], ["O", "1a", 0.2407, 0.7947, 0.6128], ["O", "1a", 0.2824, 0.5372, 0.3013], ["O", "1a", 0.2759, 0.0727, 0.8209], ["O", "1a", 0.3047, 0.2734, 0.1306], ["O", "1a", 0.3171, 0.0961, 0.5612], ["O", "1a", 0.4446, 0.5431, 0.0561], ["O", "1a", 0.5602, 0.9534, 0.1765], ["O", "1a", 0.5634, 0.4688, 0.702], ["O", "1a", 0.6211, 0.9731, 0.8849], ["O", "1a", 0.6634, 0.2606, 0.8385], ["O", "1a", 0.7006, 0.258, 0.3503], ["O", "1a", 0.7083, 0.5574, 0.479], ["O", "1a", 0.7694, 0.4842, 0.1357], ["O", "1a", 0.7808, 0.7482, 0.0466], ["O", "1a", 0.8821, 0.759, 0.7718], ["O", "1a", 0.9079, 0.1786, 0.1735], ["O", "1a", 0.9518, 0.1551, 0.8416]], "relaxed_in": "r²SCAN", "starting_structure": "a calculated one from the Materials Project"}, "values": {"filled_shells": {"Te 5s": {"electrons_per_atom": 1.3, "centre_eV": -9.3, "lower_mark_eV": -11.0, "upper_mark_eV": -2.2}, "Te 5p": {"electrons_per_atom": 2.1, "centre_eV": -4.85, "lower_mark_eV": -6.7, "upper_mark_eV": -1.4}, "O 2p": {"electrons_per_atom": 5.1, "centre_eV": -3.41, "lower_mark_eV": -6.2, "upper_mark_eV": -1.9}}, "shares_within_0.3_eV_of_the_valence_band_top_percent": {"Te 5p": 52, "O 2p": 39, "Sr 4d": 2, "Te 5s": 1, "the rest": 6}, "shares_within_0.3_eV_of_the_conduction_band_bottom_percent": {"Te 5p": 48, "O 2p": 25, "Sr 4d": 5, "Te 5s": 2, "the rest": 20}, "shares_of_the_highest_filled_state_percent": {"Te 5p": 52, "O 2p": 39, "Sr 4d": 2, "Te 5s": 1, "the rest": 6}, "shares_of_the_lowest_empty_state_percent": {"Te 5p": 48, "O 2p": 24, "Sr 4d": 4, "Te 5s": 1, "the rest": 23}}, "ground_state": {"method": "r²SCAN", "program": "our DFT code", "energy_above_hull_meV_per_atom": 94, "magnetic_order": "none"}, "notes_on_the_results": {"notes": ["The remaining notes are on the crystal's structure and ground state.", "Another structure of this formula, one from the Materials Project in space group P1 too but with its atoms arranged differently, lies 11 meV per atom below the crystal."]}, "run_times": {"this_property": ["Our DFT code, r²SCAN single point with density of states, 2 runs (37 atoms, 36 k-points, 336-point k-mesh for the density of states): 9.7 to 10 min each on 16 vCPUs (Intel Xeon).", "Of these, the runs added for the analysis of the shells (methods run: r²SCAN) used 2.6 vCPU-hours.", "Of these, the runs added for the analysis of the band edges (methods run: r²SCAN) used 2.7 vCPU-hours.", "A calculation may also rest on runs that weren't added for it."]}}